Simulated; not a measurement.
{"film": "amorphous Ga₂O₃", "defect": "none", "method": "Plane-wave PAW DFT in VASP 6.6.1, with the potentials In_d, Ga_d_GW, Zn, O and H, at 450 eV, in a periodic amorphous cell of about 72 metal atoms, made self-consistent at the one k-point (¼, ¼, ¼). Each run begins with a rough one in PBEsol, which in a charged cell gives a BRMIX warning, as it starts from neutral atoms. Every run is a single point at a structure that r²SCAN relaxed in our DFT code, in a cell that a learned potential had quenched. r²SCAN and LAK are meta-GGAs, and HSE06 is a screened hybrid. A shift is a core electron's binding energy, as XPS sees it, less its element's mean in the perfect cell. An initial-state shift has no hole, and is that of the depth of r²SCAN's 1s level, for the metals too. A shift with the hole comes from the cost in total energy of taking an electron from one atom's O 1s, In 3d, Ga 2p or Zn 2p shell and out of the cell, while the valence electrons relax, without spin, and the atoms and the other core electrons are held. That cost less the 1s level's depth is set against its mean over eight O, or two atoms of that metal, drawn at random from the perfect cell, and the difference is added to the initial-state shift. So a cell's drawn atoms of one element have the same mean shift in every method, and the methods' agreement on the metals is partly by construction. The crystals were relaxed in r²SCAN in VASP, and then run likewise. In, Ga and Zn count as bonded to O within 2.65, 2.35 and 2.5 Å, and to H within 2.45, 2.2 and 2.25, and H to O within 1.3.", "film's_making": "The film is modelled by 8 cubic, periodic and stoichiometric cells of 180 atoms, with no surface and no hydrogen of their own. A learned potential cooled each from a melt, at 10 K/ps from 1,900 to 700 K, at no pressure. r²SCAN relaxed the cells to zero pressure, though a cube keeps a shear stress of about 1 GPa, and aged them: it put a vacancy (neutral, and +2) or a proton at each O, or a hydride beside each metal atom, relaxed, undid that and relaxed again, and kept any form that was over 0.04 eV lower with no O–O or metal–metal bond. A wider search can still find lower ones. A sputtered or ALD film isn't made so, and its structure may differ.", "known_errors": "An initial-state shift can have the wrong sign beside a defect: in our first 450 or so defects, r²SCAN's hole added 0.4 to 1.0 eV at a hydroxyl, and took 0.3 to 1.0 eV from a metal with trapped electrons, 0.2 ± 0.1 from a hydride's metal and 0.1 ± 0.2 from an O beside a vacancy. Beside a charged defect that was alone, with no free carriers, the shifts would be roughly 0.2 eV higher for each positive charge and lower for each negative one, which can be 100% of them, and that isn't added. The few drawn atoms leave the zero of the shifts with a hole unsure by about 0.04 eV, or 8% of a shift of 0.5 eV. In five defects' cells, a cutoff of 600 eV or four k-points moved r²SCAN's shifts by at most 0.01 eV, or 2% of their mean size. Between gases, such shifts were within about 5% of those of PySCF with all electrons, though each metal had only two or three gases. No larger cell was tried, and no second code has repeated a film.", "lab_check": "Against hydroxyls' measured O 1s shifts in eight crystalline hydroxides and oxyhydroxides, r²SCAN's were 14% (0.16 eV) off on average, mostly too small, which passes our bar of 25%. LAK's and HSE06's were 12% off. In amorphous InGaZnO₄, ZnGa₂O₄ and ZnAl₂O₄, seven separations of O 1s from a metal's line, less the same in that metal's own oxide, were 92% (0.23 eV) off in r²SCAN, which misses that bar, though the sources themselves scatter by 0.1 to 0.3 eV. The shifts of metal–metal bonds in GaSe and InSe had the right sign and were 33% too small, but are too few for a test. No shift at a vacancy or a hydride was checked.", "series": "XPS shifts: perfect cells of amorphous Ga₂O₃", "cell": {"name": "cell 7", "atoms": "Ga72 O108", "side_Å": 12.8, "film's_density_g/cm³": 5.26}, "atoms": [{"line": "Ga 2p of atom 18", "neighbours": "O at 1.84, 1.84, 1.89, 2.00 and 2.11 Å; nearest metal Ga at 2.96 Å", "initial-state_shift_in_r²SCAN_eV": 0.03, "shift_with_the_hole_eV": {"r²SCAN": 0.05, "LAK": 0.05, "HSE06": 0.07}}, {"line": "Ga 2p of atom 71", "neighbours": "O at 1.82, 1.88, 1.88, 1.99 and 2.18 Å; nearest metal Ga at 2.79 Å", "initial-state_shift_in_r²SCAN_eV": -0.23, "shift_with_the_hole_eV": {"r²SCAN": -0.25, "LAK": -0.25, "HSE06": -0.27}}, {"line": "O 1s of atom 75", "neighbours_(and_how_many_O_each_metal_has)": "Ga at 1.78 Å (4 O), Ga at 1.83 Å (5 O)", "initial-state_shift_in_r²SCAN_eV": -0.36, "shift_with_the_hole_eV": {"r²SCAN": -0.39, "LAK": -0.36, "HSE06": -0.4}}, {"line": "O 1s of atom 82", "neighbours_(and_how_many_O_each_metal_has)": "Ga at 1.81 Å (4 O), Ga at 1.84 Å (4 O), Ga at 1.95 Å (4 O)", "initial-state_shift_in_r²SCAN_eV": 0.56, "shift_with_the_hole_eV": {"r²SCAN": 0.7, "LAK": 0.7, "HSE06": 0.71}}, {"line": "O 1s of atom 90", "neighbours_(and_how_many_O_each_metal_has)": "Ga at 1.84 Å (4 O), Ga at 1.90 Å (5 O), Ga at 2.01 Å (5 O)", "initial-state_shift_in_r²SCAN_eV": -0.67, "shift_with_the_hole_eV": {"r²SCAN": -0.72, "LAK": -0.75, "HSE06": -0.74}}, {"line": "O 1s of atom 95", "neighbours_(and_how_many_O_each_metal_has)": "Ga at 1.86 Å (5 O), Ga at 1.92 Å (6 O), Ga at 1.95 Å (5 O)", "initial-state_shift_in_r²SCAN_eV": -0.95, "shift_with_the_hole_eV": {"r²SCAN": -0.99, "LAK": -1.02, "HSE06": -1.02}}, {"line": "O 1s of atom 107", "neighbours_(and_how_many_O_each_metal_has)": "Ga at 1.86 Å (4 O), Ga at 1.87 Å (4 O), Ga at 1.90 Å (4 O)", "initial-state_shift_in_r²SCAN_eV": 0.88, "shift_with_the_hole_eV": {"r²SCAN": 0.93, "LAK": 0.95, "HSE06": 0.96}}, {"line": "O 1s of atom 151", "neighbours_(and_how_many_O_each_metal_has)": "Ga at 1.84 Å (4 O), Ga at 1.85 Å (4 O), Ga at 2.13 Å (5 O)", "initial-state_shift_in_r²SCAN_eV": 0.02, "shift_with_the_hole_eV": {"r²SCAN": -0.07, "LAK": -0.08, "HSE06": -0.1}}, {"line": "O 1s of atom 157", "neighbours_(and_how_many_O_each_metal_has)": "Ga at 1.84 Å (4 O), Ga at 1.87 Å (4 O), Ga at 1.94 Å (4 O)", "initial-state_shift_in_r²SCAN_eV": 0.79, "shift_with_the_hole_eV": {"r²SCAN": 0.79, "LAK": 0.81, "HSE06": 0.82}}, {"line": "O 1s of atom 163", "neighbours_(and_how_many_O_each_metal_has)": "Ga at 1.81 Å (4 O), Ga at 1.84 Å (4 O), Ga at 2.03 Å (5 O)", "initial-state_shift_in_r²SCAN_eV": 0.44, "shift_with_the_hole_eV": {"r²SCAN": 0.47, "LAK": 0.47, "HSE06": 0.49}}], "initial-state_shifts_of_all_its_atoms_in_r²SCAN_eV": {"Ga": {"atoms": 72, "standard_deviation": 0.27, "least": -0.61, "most": 0.65, "mean_by_neighbours,_where_three_or_more_have_them": {"the 37 with 4 O": 0.09, "the 29 with 5 O": -0.09, "the 6 with 6 O": -0.1}}, "O": {"atoms": 108, "standard_deviation": 0.42, "least": -1.11, "most": 0.9, "mean_by_neighbours,_where_three_or_more_have_them": {"the 99 with Ga3": 0.0, "the 7 with Ga4": 0.19}}}, "mean_binding_energy_of_O_1s_less_a_metal_line's,_less_the_same_in_its_crystalline_oxide_eV": {"Ga 2p, against β-Ga₂O₃": {"r²SCAN": -0.09, "LAK": -0.07, "HSE06": -0.08}}, "mean_seconds_for_one_hole_on_16_vCPUs,_with_the_last_two_starting_from_r²SCAN's_orbitals": {"the start in PBEsol": 350, "r²SCAN": 401, "LAK": 388, "HSE06": 2980}, "run_times": ["r²SCAN ground state, with core levels and field gradients, in VASP (180 atoms): 1,113 s on 16 vCPUs (AMD EPYC).", "single points with a core hole in r²SCAN, then LAK, then HSE06, in VASP, 10 runs (180 atoms): 3,539 to 4,973 s each on 16 vCPUs (AMD EPYC, Intel Xeon).", "LAK ground state, with core levels and field gradients, in VASP (180 atoms): 530 s on 16 vCPUs (AMD EPYC).", "HSE06 ground state, with core levels and field gradients, in VASP (180 atoms): 3,255 s on 16 vCPUs (AMD EPYC)."]}